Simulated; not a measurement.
{"formula": "Ag2Sc2USe6", "space_group": "C2/m", "property": "electric field gradients and quadrupole couplings", "method": {"name": "r²SCAN+rVV10", "program": "dft", "known_error": "In our tests on 74 crystals, none a known magnet or with a U, 83 quadrupole couplings lay typically 10% from the measured ones, but small ones can be far off, and in four salts with nearly degenerate d orbitals Fe's Mössbauer splittings were mostly 1.6 to 3 times too large."}, "notes": ["The gradients are for atoms at rest. Vzz is the tensor's principal value of largest size. A coupling is the size of eQVzz/h, for the isotope's tabulated quadrupole moment Q (Stone, IAEA, INDC(NDS)-0833, 2021). A site's number counts its element's sites in the structure's order.", "Spin–orbit coupling is left out, which can move the gradients at and beside U. In our tests it moved some heavy elements' by next to nothing, and Bi's in Bi₂Se₃ by over half.", "The gradients are those of the magnetic state, whose order, uneven filling of the orbitals or slight distortion can give a site a gradient or an asymmetry that the structure's symmetry forbids. Where it makes a site's atoms differ, the largest is given. An NQR line leaves out the hyperfine field of that order, which would split it.", "The remaining notes are on the crystal's structure and ground state.", "A partly filled 5f shell has several states in r²SCAN, and a calculation can end in one that is up to 0.1 eV per atom above the lowest, with another gap and another ranking of the magnetic orders.", "The ground state's moments on uranium are the spins alone, without the orbital moments that spin–orbit coupling brings. The real moments on uranium, and their order, may be quite different, or they may vanish.", "r²SCAN puts the filled 5f levels of uranium too high and the empty ones too low, so the real gap may be much wider than r²SCAN's.", "r²SCAN+rVV10 can choose the wrong magnetic order, or give one to a crystal that really has none."], "caution": "Some of these results are doubtful; see the notes after them.", "structure": {"cell": {"a": 6.892, "b": 11.983, "c": 6.661, "beta": 102.22}, "sites": [["Ag", "4g", 0, 0.1221, 0], ["Sc", "4h", 0, 0.3335, 0.5], ["U", "2c", 0, 0, 0.5], ["Se", "4i", 0.302, 0, 0.2665], ["Se", "8j", 0.222, 0.1744, 0.7324]], "relaxed_in": "r²SCAN+rVV10", "starting_structure": "a calculated one from the Alexandria database"}, "values": {"sites": {"Ag": {"Vzz_1e21_V_per_m2": -6.53, "asymmetry": 0.63}, "Sc": {"Vzz_1e21_V_per_m2": 0.7, "asymmetry": 0.12, "Vzz_axis": "towards a neighbouring Se", "isotope": "45Sc", "quadrupole_coupling_size_MHz": 3.7, "highest_NQR_line_MHz": 0.792}, "U": {"Vzz_1e21_V_per_m2": null}, "Se1": {"Vzz_1e21_V_per_m2": 9.58, "asymmetry": 0.93}, "Se2": {"Vzz_1e21_V_per_m2": 8.07, "asymmetry": 0.25}}}, "ground_state": {"method": "r²SCAN+rVV10", "program": "dft", "energy_above_hull_meV_per_atom": 33, "magnetic_order": "antiferromagnetic"}, "notes_on_the_results": {"notes": ["In 10²¹ V/m², Vzz comes out as +13.2 (asymmetry 0.16) at U. That isn't given as a value, since the f shell may be partly filled, and this calculation can't be relied on for which of its orbitals are filled.", "Where the asymmetry is near 1, Vzz's sign and axis say little."]}, "run_times": {"this_property": ["r²SCAN+rVV10 single point with electric field gradients (22 atoms, 90 k-points, spin-polarised): 6.1 min on 16 vCPUs (Intel Xeon)."]}}